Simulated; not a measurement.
{"formula": "BiGaAl2Se6", "space_group": "C2/c", "property": "Bader charges", "method": {"name": "r²SCAN+rVV10, with Bader's analysis of the density", "program": "our DFT code", "known_error": "In our tests on over 100 crystals, our DFT code's and VASP's mean charges of an element differed by 0.01 e in the median, and by about 0.3 e at most, in perchlorates, where our DFT code's match a calculation with all the electrons."}, "notes": ["Sites are numbered by element in the order of the structure's list, and are given only where an element's atoms differ by 0.05 e or more.", "A Bader charge is not an oxidation state: in a salt it's usually smaller, and in an alloy it also counts how the atoms share the space.", "Our own script averages the atoms' charges, and gives any maximum of the density on a bond between two like atoms of a non-metal or metalloid to those atoms.", "The values leave out spin–orbit coupling.", "The remaining notes are on the crystal's structure and ground state.", "Without spin–orbit coupling, the gap in r²SCAN+rVV10 of a compound of Pb, Bi or Po can be far wider than the real one, as it is in PbTe and Bi₂Te₃.", "With spin–orbit coupling a gap in r²SCAN+rVV10 is usually too narrow, so it needn't be nearer the real one than the gap without."], "values": {"mean_charges_e": {"Bi": 1.16, "Ga": 1.06, "Al": 2.22, "Se": -1.11}, "charges_of_unlike_sites_e": {"Se1": -1.51, "Se2": -1.07, "Se3": -0.74}, "mean_basin_volumes_Å3": {"Bi": 25.4, "Ga": 14.8, "Al": 6.3, "Se": 38.0}}, "structure": {"cell": {"a": 13.541, "b": 12.949, "c": 6.958, "beta": 112.06}, "sites": [["Bi", "4e", 0, 0.09, 0.25], ["Ga", "4e", 0, 0.8203, 0.25], ["Al", "8f", 0.0723, 0.413, 0.1248], ["Se", "8f", 0.1221, 0.4277, 0.5018], ["Se", "8f", 0.1274, 0.2503, 0.0683], ["Se", "8f", 0.129, 0.0663, 0.6891]], "relaxed_in": "r²SCAN+rVV10", "starting_structure": "a calculated one from the Alexandria database"}, "ground_state": {"method": "r²SCAN+rVV10", "program": "our DFT code", "energy_above_hull_meV_per_atom": 60, "magnetic_order": "none"}, "run_times": {"this_property": ["Our DFT code, r²SCAN+rVV10 single point with Bader charges (20 atoms, 75 k-points): 25 s on 16 vCPUs (AMD EPYC)."]}}